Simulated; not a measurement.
{"formula": "LiTa3O8", "space_group": "P2_1/c", "property": "Seebeck coefficient against doping and temperature", "of": {"carriers": "holes"}, "method": {"name": "Boltzmann equation at a constant relaxation time, on r²SCAN's bands with spin–orbit coupling", "program": "The DFT code and BoltzTraP2 26.3.1", "known_error": "In our only tests with gaps over 1 eV in r²SCAN, on three oxides and TiCoSb, whose gaps reach 2.2 eV, it fell short of all 14 measured coefficients, typically by a third. Our checks add no k-points between the lines that a note describes, so a value can occasionally be off by several times what they show, above all where many bands cross near an edge, as in a supercell."}, "notes": ["Each mass is that of one parabolic band with as many holes and the same conductivity or Seebeck coefficient.", "The values without an axis are for grains of all orientations side by side. In so low a symmetry the axes are the conductivity's principal ones, which are found anew at each doping and temperature.", "While one sign of carrier conducts, the coefficient depends on how the relaxation time changes with energy, and not on its length. The second set of values has scattering in proportion to the density of states, which in doped crystals missed measurements by more, nearly always falling short, and sometimes had the wrong sign.", "The highest power factor is sought among the dopings of 10¹⁷ to 10²¹ per cm³ that give the coefficient the carriers' own sign, and leave the Fermi level within 0.5 eV of the gap.", "Doping only moves the Fermi level in the static crystal's bands, which is crude at 10²¹ per cm³. Phonon drag and polarons are left out, and whether the crystal can be so doped or so heated isn't calculated.", "The remaining notes are on the crystal's structure and ground state.", "In a wide-gap oxide of Ti, V, Nb, Ta, Mo or W, the gap in r²SCAN is typically 0 to 15% below the measured edge of absorption, by our tests."], "structure": {"cell": {"a": 7.463, "b": 5.045, "c": 15.269, "beta": 107.26}, "sites": [["Li", "4e", 0.237, 0.2438, 0.0786], ["Ta", "4e", 0.0105, 0.7405, 0.1627], ["Ta", "4e", 0.2517, 0.7431, 0.4225], ["Ta", "4e", 0.498, 0.7387, 0.1666], ["O", "4e", 0.0005, 0.0634, 0.0983], ["O", "4e", 0.0854, 0.5882, 0.7844], ["O", "4e", 0.1477, 0.0652, 0.4513], ["O", "4e", 0.2345, 0.6003, 0.1545], ["O", "4e", 0.2769, 0.085, 0.8455], ["O", "4e", 0.3544, 0.6059, 0.5392], ["O", "4e", 0.4182, 0.0669, 0.2182], ["O", "4e", 0.4605, 0.5785, 0.8985]], "relaxed_in": "r²SCAN", "starting_structure": "a calculated one from the Materials Cloud three-dimensional crystals database, as copied in the data set Massive Atomic Diversity"}, "values": {"net_doping_per_cm3": [1e+18, 1e+19, 1e+20, 1e+21], "seebeck_coefficient_microvolt_per_K": {"300 K": [676, 477, 281, null], "600 K": [769, 571, 374, 183], "900 K": [823, 625, 427, 232]}, "seebeck_coefficient_with_scattering_by_density_of_states_microvolt_per_K": {"300 K": [622, 424, 228, 44], "600 K": [714, 516, 318, 124], "900 K": [770, 571, 373, 177]}, "seebeck_coefficient_by_axis_microvolt_per_K": {"best conducting": {"300 K": [null, null, null, null], "600 K": [null, null, null, null], "900 K": [null, null, null, null]}, "second": {"300 K": [688, 490, 294, 116], "600 K": [779, 580, 382, 191], "900 K": [826, 628, 430, 234]}, "third": {"300 K": [704, 506, 312, 139], "600 K": [null, null, null, null], "900 K": [null, null, null, null]}}, "conductivity_over_relaxation_time_1e18_per_ohm_m_s": {"300 K": [null, null, null, null], "600 K": [null, null, null, null], "900 K": [null, null, null, null]}, "conductivity_over_relaxation_time_by_axis_1e18_per_ohm_m_s": {"best conducting": {"300 K": [null, null, null, null], "600 K": [null, null, null, null], "900 K": [null, null, null, null]}, "second": {"300 K": [0.0062, 0.062, 0.6, 4.5], "600 K": [0.0032, 0.032, 0.31, 2.7], "900 K": [0.002, 0.02, 0.2, 1.8]}, "third": {"300 K": [0.0027, 0.027, 0.26, 2.2], "600 K": [null, null, null, null], "900 K": [null, null, null, null]}}, "fermi_level_below_the_valence_band_top_eV": {"300 K": [-0.15, -0.09, -0.03, 0.05], "600 K": [-0.37, -0.25, -0.13, 0.0], "900 K": [-0.62, -0.44, -0.26, -0.07]}, "conductivity_mass_in_electron_masses": {"300 K": [null, null, null, null], "600 K": [null, null, null, null], "900 K": [null, null, null, null]}, "seebeck_mass_in_electron_masses": {"300 K": [4.1, 4.1, 4.1, null], "600 K": [4.2, 4.2, 4.2, 4.1], "900 K": [4.3, 4.3, 4.3, 4.2]}, "highest_power_factor_over_relaxation_time_1e10_W_per_m_K2_s": {"300 K": null, "600 K": null, "900 K": null}, "doping_at_that_power_factor_per_cm3": {"300 K": null, "600 K": null, "900 K": null}, "seebeck_coefficient_at_that_power_factor_microvolt_per_K": {"300 K": null, "600 K": null, "900 K": null}, "gap_of_these_bands_eV": 4.13}, "ground_state": {"method": "r²SCAN", "program": "dft", "energy_above_hull_meV_per_atom": 0, "magnetic_order": "none"}, "notes_on_the_results": {"notes": ["The bands have a gap of 4.13 eV, against a gap of 4.17 eV without spin–orbit coupling.", "The sums count the calculated bands' states within 1.2 eV of the band edges, with BoltzTraP2's limit on the Fermi function's argument (fd._FD_XMAX) set to 60. For the second set, our script finds the mean squared velocity at each energy in bins of 0.005 meV, on up to eight randomly shifted k-meshes.", "BoltzTraP2 interpolated the bands from 394 k-points that symmetry leaves distinct, and misses further points near the edges by about 3 meV. The crystal's lattice planes lie up to 14.6 Å apart, so each k-point near a band edge was put on a line of 16 across the zone, at right angles to those planes. As a check, the sums were repeated with lines of half as many, and with a Fourier series that is smoother from one line to the next, each time with other random shifts. That changes the given tables of Seebeck coefficients and conductivities by 5% or less, with a coefficient's size taken as at least 86 μV/K and at most 500. Any that it changes by over 5%, or doesn't give, is null, as is an axis's coefficient wherever its conductivity is. So is any mass or power factor that rests on one, or itself changes by over 10%, or whose best doping isn't settled."]}, "run_times": {"this_property": ["r²SCAN+SOC single point with band energies, 2 runs (48 atoms, 18 k-points): 59 s (bands at 28 k-points) and 2.0 min (bands at 77 k-points) on 16 vCPUs (AMD EPYC).", "r²SCAN+SOC single point with band energies, 4 runs (48 atoms, 18 k-points): from 98 s (bands at 84 k-points) to 31 min (bands at 83 k-points) on 16 vCPUs (Intel Xeon), summing to 44 min.", "BoltzTraP2, band interpolation and Boltzmann transport, 3 runs (48 atoms, 44 bands): from 45 s (202 irreducible k-points) to 63 s (394 irreducible k-points) on 4 vCPUs (AMD EPYC), summing to 2.7 min.", "Together these used 13 vCPU-hours."]}}